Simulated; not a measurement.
{"formula": "SrCa2LaAu4", "space_group": "R-3m", "property": "Mössbauer parameters", "of": {"nucleus": "197Au"}, "method": {"name": "r²SCAN", "program": "dft", "known_error": "Those of linear gold(I) were 11 to 38% too small, and those of square-planar gold(III) up to 1.9 mm/s off, most of all where the measured one is near zero."}, "notes": ["Spin–orbit coupling is left out, which can move the gradients at and beside Au. In our tests it moved some heavy elements' by next to nothing, and Bi's in Bi₂Se₃ by over half.", "The line was fitted to shifts from −1.47 to +2.45 mm/s, so one outside that range may be further off."], "caution": "Some of these results are doubtful; see the notes after them.", "values": {"sites": {"Au1": {"isomer_shift_mm_per_s": null, "quadrupole_splitting_mm_per_s": -0.14, "Vzz_1e21_V_per_m2": -1.3, "asymmetry": 0, "Vzz_axis": "along c (along its bonds to Ca and Sr)"}, "Au2": {"isomer_shift_mm_per_s": null, "quadrupole_splitting_mm_per_s": 0.09}}}, "structure": {"cell": {"a": 5.237, "c": 25.698}, "sites": [["Sr", "3a", 0, 0, 0], ["Ca", "6c", 0, 0, 0.2515], ["La", "3b", 0, 0, 0.5], ["Au", "6c", 0, 0, 0.1287], ["Au", "6c", 0, 0, 0.3787]], "relaxed_in": "r²SCAN", "starting_structure": "a calculated one from the Alexandria database"}, "ground_state": {"method": "r²SCAN", "program": "dft", "energy_above_hull_meV_per_atom": 38, "magnetic_order": "none"}, "notes_on_the_results": {"notes": ["The parameters are for atoms at rest. Velocities are for the γ ray of 77.3 keV. The splitting has the sign of eQVzz, for the ground level's tabulated quadrupole moment Q of +547 mb (Stone, IAEA, INDC(NDS)-0833, 2021). A site's number counts its element's sites in the structure's order.", "At Au1 the isomer shift comes out as +6.54 mm/s.", "At Au1, a coarser mesh of k-points changes the quadrupole splitting by 0.01 mm/s.", "At Au2 the isomer shift comes out as +6.98 mm/s.", "At Au2, a coarser mesh of k-points changes the quadrupole splitting by 0.08 mm/s.", "So its gradient, in 10²¹ V/m², isn't given as a value: Vzz = +0.88 along c (along its bonds to Ca and La) and η = 0.", "By Löwdin's projections in the DFT code, Au1's d orbitals hold 9.66 electrons, and dxy + dx²−y² − (dxz + dyz)/2 − dz² is −0.02, with z along the axis of Vzz; Au2's d orbitals hold 9.68 electrons, and dxy + dx²−y² − (dxz + dyz)/2 − dz² is +0.02, with z along the axis of Vzz. These counts move charge from anions to cations, so they compare only between sites with like neighbours, and to about 0.03 electron. A positive imbalance makes Vzz more positive, but uneven p orbitals, which aren't counted, often outweigh it.", "The isomer shift is against a source in Pt, from the density at the nucleus by a straight line that is fitted to the measured shifts of 12 sites. It misses those by nearly a fifth of their range, so the shift isn't given as a value."]}, "run_times": {"this_property": ["r²SCAN single point with electric field gradients (8 atoms, 2,048 k-points): 59 s on 4 vCPUs (Intel Xeon).", "r²SCAN single point with electric field gradients on a coarser k-mesh as a check (8 atoms, 864 k-points): 62 s on 4 vCPUs (Intel Xeon).", "r²SCAN single point (8 atoms, 500 k-points): 23 s on 4 vCPUs (AMD EPYC).", "Together these used 9.6 vCPU-minutes."]}}